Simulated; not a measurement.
{"formula": "Zn(BF4)2", "space_group": "C2/c", "property": "refractive index and optical absorption", "method": {"name": "r²SCAN+rVV10 by independent particles, moved to HSE06's gap, without excitons, local fields, phonons or spin–orbit coupling", "program": "dft", "known_error": "In our tests on 54 crystals with direct gaps over 1.2 eV, it missed the refractive index measured below the gap by 3% on average, while Abbe numbers were about a quarter too high, and absorption near the edge was often only half the measured."}, "notes": ["Local fields would lower the index and the absorption most for light polarised perpendicular to its chains.", "The onsets rest on HSE06's gap, which is too narrow in such halides, and leave out excitons, which lower a real edge and so take back part of that error. In our tests on five, that gap lay from 1.5 eV under the measured edge of absorption to 0.3 above it.", "The remaining notes are on the crystal's structure and ground state.", "The gap of a halide in r²SCAN+rVV10 is typically 25 to 35% too narrow, by our tests."], "caution": "The crystal's structure or ground state is in some doubt; see the notes after the results.", "values": {"refractive_index_at_long_wavelengths": 1.38, "electronic_permittivity": 1.89, "refractive_index_at_589_nm": 1.38, "refractive_index_at_589_nm_by_polarisation": {"perpendicular to the bc plane": 1.37, "along c": 1.39, "along b": 1.39}, "birefringence_at_long_wavelengths": 0.017, "birefringence_at_589_nm": 0.017, "abbe_number": 140, "onset_of_direct_absorption_at_1_per_μm_eV": 9.38, "onset_above_band_gap_eV": 0.5, "onset_of_direct_absorption_at_10_per_μm_eV": 10.11, "direct_absorption_at_589_nm_per_μm": 0, "efficiency_of_an_ideal_solar_cell_0.5_μm_thick_by_direct_absorption_percent": 0.0}, "structure": {"cell": {"a": 12.189, "b": 6.234, "c": 8.811, "beta": 131.39}, "sites": [["Zn", "4e", 0, -0.0259, 0.25], ["B", "8f", 0.0929, 0.258, 0.537], ["F", "8f", 0.0534, 0.2255, 0.1468], ["F", "8f", 0.096, 0.2344, 0.7019], ["F", "8f", 0.1675, 0.0789, 0.5389], ["F", "8f", 0.1484, 0.4477, 0.5459]], "relaxed_in": "r²SCAN+rVV10", "starting_structure": "a calculated one from the Alexandria database"}, "ground_state": {"method": "r²SCAN+rVV10", "program": "dft", "energy_above_hull_meV_per_atom": 40, "magnetic_order": "none"}, "notes_on_the_results": {"notes": ["Every transition is moved up by 1.76 eV, which makes the least direct gap 8.88 eV, as in HSE06. That is also its band gap.", "The transition across r²SCAN+rVV10's least direct gap, at Γ, is forbidden or nearly so: its Kane energy 2|p|²/m is under 0.01 eV. The first transition at that point whose mean Kane energy is 1 eV or more lies 0.97 eV higher.", "Direct absorption that is under 1 per μm, but can still matter in a thick piece, begins at the least direct gap of 8.88 eV.", "Some polarisation reaches 1 per μm at 9.34 eV, and at 9.50 eV all of them do, a spread of 0.17 eV. The first polarisation lies at 20° from a and the last along b, 90° apart.", "Up to 16 eV, the mean ε₂, smoothed by 0.1 eV, has peaks of 0.85 at 10.8 eV and 1.1 at 14.7 eV.", "The remaining notes are on the crystal's structure and ground state.", "The crystal lies 40 meV per atom above another structure of this formula, one from our own calculations in space group P-3."]}, "run_times": {"this_property": ["HSE06 single point with band energies (22 atoms, 3×3×3 k-mesh, bands at 5 k-points): 21 s on 16 vCPUs (Intel Xeon).", "r²SCAN+rVV10 single point with independent-particle optics, 2 runs (22 atoms, 72 k-points): 16 s (1 k-point for the optics, 45 empty bands) and 2.5 min (66 empty bands, k·p interpolation between the k-points) on 16 vCPUs (AMD EPYC).", "Together these used 49 vCPU-minutes."]}}